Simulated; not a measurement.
{"subject": "A step of wet etching: the Si–C bond of Si(OH)₃–CH₂SiH₃, attacked in water by OH⁻, with no further water molecules", "context": "The cluster is a free molecule that stands for one site of SiC or SiCO, with no lattice to hold it. The etchant is met in TMAH, KOH and ammonia baths. Clusters and etchants are crossed systematically, so this needn't be a workable etch, and one step's rate isn't a film's etch rate.", "cluster_smiles": "O[Si:1](O)(O)[CH2:2][SiH3]", "etchant_smiles": "[OH-:3]", "numbered_atoms": "1 is the centre, 2 leaves it, and 3 or an atom like it attacks. Protons on N, O, S and halogens are free to move, so the names are of the starting forms.", "total_charge": -1, "method": {"search": "A learned potential (OrbMol-v2), with a correction for the solvent that we fitted to DFT, searched at random for the complexes, intermediates and saddles, with protons passing directly or by way of the other molecules. It kept only paths on which the named etchant breaks the named bond, though a water may bind the centre too, and which leave the cluster's other bonds whole. So an attack by another of the molecules, on another bond or on a capping group may be faster. Most of that search ran on a quicker network that we taught to copy the potential, which then refined the lowest. All structures are closed shells, so no path by way of radicals, or of the solid's own electrons and holes, was searched.", "structures_and_vibrations": "B3LYP-D4 in PySCF, in a C-PCM continuum of water with SMD's radii (but at least 2 Å for metals), then converged the lowest candidates, followed each saddle downhill to both its ends by relaxations in short steps, and gave the vibrations, by differences of its forces. Its basis is def2-SVP on H to F, and def2-TZVP on heavier atoms without the main groups' f functions, with diffuse functions on N, chalcogens and halogens. Every structure, vibration and energy here is from DFT or beyond. ", "energies": "Final energies are single points by PySCF, in the def2-TZVPD basis with density fitting, in SMD's continuum of water at 25 °C, with SMD18's radii for Br and I and at least 2 Å for each metal. Elements past Kr have def2's scalar-relativistic core potentials, and there is no other relativity, no spin–orbit coupling and no counterpoise correction. The second continuum is C-PCM, with 1.2 times the van der Waals radii (1.32 Å for H, and at least 2.4 Å for metals) and no surface tensions. The values in a vacuum are on the same structures. There most ions with two or more negative charges don't bind their last electrons, which only the basis holds in. CCSD(T) is a composite estimate of its basis limit in a vacuum, with ωB97M-V's solvation energy added: Hartree–Fock in quadruple zeta, MP2's correlation extrapolated from triple and quadruple zeta (both by PySCF), and Psi4's DLPNO-CCSD(T) less its local MP2 in triple zeta, with its normal cut-offs, but for a tight one on pairs and looser ones on triples. The bases are jun-cc-pV(n+d)Z for H, B to F and Al to Cl, cc-pwCVnZ for the d block, and aug-cc-pwCVnZ less its highest diffuse shell for the heavier p block, with core potentials from Cu on. The d block's outer cores and the heavier p block's d shells are correlated, and other cores are frozen. On 14 small reactions of ours, the local approximation was 0.014 eV (0.6% of their mean size) from canonical CCSD(T) on average, and at most 0.04 eV (3%), and bound every complex a little too weakly.", "charges_and_bond_orders": "Charges, Wiberg's bond orders (both in intrinsic atomic orbitals) and frontier levels are ωB97M-V's in SMD. Atoms are numbered by their lines in that point's own structure, and angles are in degrees.", "free_energies": "A free energy adds to each method's energy the zero-point and thermal terms of a rigid rotor and harmonic oscillator, with Grimme's free-rotor entropy for soft modes, at 1 mol/L. Each state is the lowest arrangement that was found for it, with no symmetry number or entropy of conformers, so values are for one bond. Changes of conformer and of hydrogen bonds, the moves of protons away from an intermediate's centre or within the reactants' and products' complexes, and a metal's uptake of water are all taken to be fast.", "barriers_and_rates": "The barrier is the largest rise in free energy along the path, from the separate reactants, their complex, or any intermediate that is reached before that rise's top. B3LYP-D4, with estimated thermal terms, judges which minima off the path are so reached. But where such a minimum seemed deep enough to raise the barrier, and its way in lay within about 30 kJ/mol of that top, ωB97M-V at 25 °C settles it for all methods. Every method's barrier is along the path that is lowest by ωB97M-V, which needn't be its own lowest. Rates are Eyring's, with no tunnelling or recrossing. The continuum is that of pure water at 25 °C at every temperature, which is a rough stand-in for a hot or concentrated bath, and its own entropy is counted in the energy. Bringing molecules together costs a gas's entropy here, so a barrier from the separate reactants probably grows too fast with temperature, by roughly 15 kJ/mol in 100 K, and these rates give no reliable activation energy."}, "known_errors": "These calculations missed their check against measurements, in every method. On 31 measured rates of molecules in water, ωB97M-V's barriers are 13 kJ/mol (17%) off on average, which is over a hundredfold in rate. It orders 49 of 53 clearly different pairs of molecules' rates rightly, but its differences are about as far off as the measured ones are large. Against 19 etch rates of Si, Ge and their compounds, each taken as one site's barrier, it's 27 kJ/mol (30%) off, and orders only 16 of 21 clear pairs rightly, so it doesn't predict selectivities. Its 22 activation energies are 30 kJ/mol (51%) too low on average. No molecule tested an oxidation, fluoride's attack on Si, or any bond of Si or Ge but Si–O, and nothing tested HfO₂, ZrO₂, a low-k film or any III–V compound but AlN. The continuum alone hydrates a small ion too weakly, so with few waters the separate reactants lie too high, by tens of kJ/mol where there are none, and the levels above them are too low. The barrier can still be much higher, with so little water to carry a proton or hydrate the group that leaves. Water's own path also runs in such a bath, so a barrier above water's doesn't mean that this etchant slows the step. In our own tests, three new searches in place of the one, with an earlier and less thorough way of following them up, moved 102 barriers by 4 kJ/mol (6%) on average, 13 of them by over 10, and by at most 26. Converging and vibrating the structures again in a triple-zeta basis on every atom moved 21 smaller cases' barriers by 1.2 kJ/mol (1.4%) on average, and by at most 4. The forces leave out the grid's response. Adding it, on a finer grid, moved 34 structures' free energies by 0.3 kJ/mol on average (0.4% of a typical barrier), and by at most 3.", "separate_reactants": {"about": "The zero of every level is the cluster alone at 1 mol/L, and the etchant together with its waters at 1 mol/L, each in the continuum.", "cluster": {"centre": "Si2", "centre's_charge": 1.86, "centre's_neighbours": [{"atoms": "Si2–C5", "group": "CH₂(Si), which leaves", "length_ang": 1.842, "bond_order": 0.78, "charge": -1.14}, {"atoms": "Si2–O1", "group": "OH", "length_ang": 1.65, "bond_order": 0.75, "charge": -0.92, "hydrogen_bonds_accepted": 0, "angle_from_the_leaving_atom": 107}, {"atoms": "Si2–O3", "group": "OH", "length_ang": 1.645, "bond_order": 0.75, "charge": -0.92, "hydrogen_bonds_accepted": 0, "angle_from_the_leaving_atom": 108}, {"atoms": "Si2–O4", "group": "OH", "length_ang": 1.652, "bond_order": 0.75, "charge": -0.91, "hydrogen_bonds_accepted": 0, "angle_from_the_leaving_atom": 115}], "highest_filled_eV": -10.857, "lowest_empty_eV": 0.716}, "etchant_with_its_waters": {"molecules": "OH⁻", "highest_filled_eV": -9.125}}, "mechanism": "associative: the centre takes a new group, and the bond breaks afterwards", "lowest_path_found": [{"point": "the reactants' complex", "molecules": "Si₂CH₇O₃⁻ + H₂O", "free_energy_at_25_C_kJ_per_mol": {"ωB97M-V": -46.5, "PBE0-D3(BJ)": -50.5, "r²SCAN-D4": -54.3, "LC-ωPBE-D3(BJ)": -44.4, "CCSD(T)": -48.0, "ωB97M-V in C-PCM": -64.6}, "energy_without_thermal_terms_by_ωB97M-V_kJ_per_mol": -82.3, "centre": "Si2", "centre's_charge": 1.79, "centre's_neighbours": [{"atoms": "Si2–C5", "group": "CH₂(Si), which leaves", "length_ang": 1.872, "bond_order": 0.71, "charge": -1.15}, {"atoms": "Si2–O1", "group": "OH", "length_ang": 1.676, "bond_order": 0.69, "charge": -0.94, "hydrogen_bonds_accepted": 0, "angle_from_the_leaving_atom": 104}, {"atoms": "Si2–O3", "group": "OH", "length_ang": 1.686, "bond_order": 0.67, "charge": -0.94, "hydrogen_bonds_accepted": 0, "angle_from_the_leaving_atom": 108}, {"atoms": "Si2–O4", "group": "O", "length_ang": 1.585, "bond_order": 1.03, "charge": -1.16, "hydrogen_bonds_accepted": 1, "angle_from_the_leaving_atom": 115}]}, {"point": "saddle 1", "what": "Between the two ends of its descents, Si2–O7 forms.", "unstable_mode_per_cm": "204i", "that_mode_mostly_changes": ["Si2–O7"], "free_energy_at_25_C_kJ_per_mol": {"ωB97M-V": 10.4, "PBE0-D3(BJ)": 12.7, "r²SCAN-D4": 6.4, "LC-ωPBE-D3(BJ)": 16.5, "CCSD(T)": 13.3, "ωB97M-V in C-PCM": -11.9}, "energy_without_thermal_terms_by_ωB97M-V_kJ_per_mol": -32.6, "centre": "Si2", "centre's_charge": 1.81, "centre's_neighbours": [{"atoms": "Si2–C5", "group": "CH₂(Si), which leaves", "length_ang": 1.864, "bond_order": 0.74, "charge": -1.13}, {"atoms": "Si2–O1", "group": "OH", "length_ang": 1.667, "bond_order": 0.72, "charge": -0.94, "hydrogen_bonds_accepted": 0, "angle_from_the_leaving_atom": 117}, {"atoms": "Si2–O3", "group": "OH", "length_ang": 1.689, "bond_order": 0.68, "charge": -0.94, "hydrogen_bonds_accepted": 0, "angle_from_the_leaving_atom": 100}, {"atoms": "Si2–O4", "group": "OH", "length_ang": 1.67, "bond_order": 0.71, "charge": -0.94, "hydrogen_bonds_accepted": 0, "angle_from_the_leaving_atom": 118}, {"atoms": "Si2–O7", "group": "OH", "length_ang": 2.399, "bond_order": 0.2, "charge": -1.1, "hydrogen_bonds_accepted": 0, "angle_from_the_leaving_atom": 87}]}, {"point": "intermediate 1", "what": "an adduct", "molecules": "Si₂CH₉O₄⁻", "free_energy_at_25_C_kJ_per_mol": {"ωB97M-V": -18.3, "PBE0-D3(BJ)": -15.3, "r²SCAN-D4": -22.5, "LC-ωPBE-D3(BJ)": -13.8, "CCSD(T)": -18.6, "ωB97M-V in C-PCM": -40.3}, "energy_without_thermal_terms_by_ωB97M-V_kJ_per_mol": -66.7, "centre": "Si2", "centre's_charge": 1.79, "centre's_neighbours": [{"atoms": "Si2–C5", "group": "CH₂(Si), which leaves", "length_ang": 1.901, "bond_order": 0.69, "charge": -1.13}, {"atoms": "Si2–O1", "group": "OH", "length_ang": 1.792, "bond_order": 0.54, "charge": -0.99, "hydrogen_bonds_accepted": 0, "angle_from_the_leaving_atom": 95}, {"atoms": "Si2–O3", "group": "OH", "length_ang": 1.794, "bond_order": 0.54, "charge": -0.99, "hydrogen_bonds_accepted": 0, "angle_from_the_leaving_atom": 95}, {"atoms": "Si2–O4", "group": "OH", "length_ang": 1.71, "bond_order": 0.67, "charge": -0.94, "hydrogen_bonds_accepted": 0, "angle_from_the_leaving_atom": 116}, {"atoms": "Si2–O7", "group": "OH", "length_ang": 1.715, "bond_order": 0.65, "charge": -0.94, "hydrogen_bonds_accepted": 0, "angle_from_the_leaving_atom": 117}]}, {"point": "saddle 2", "what": "Between the two ends of its descents, Si2–C5 breaks and H9 moves from O3 to C5.", "unstable_mode_per_cm": "210i", "that_mode_mostly_changes": ["C5–H9", "Si2–C5"], "free_energy_at_25_C_kJ_per_mol": {"ωB97M-V": 36.3, "PBE0-D3(BJ)": 35.4, "r²SCAN-D4": 27.3, "LC-ωPBE-D3(BJ)": 50.8, "CCSD(T)": 37.2, "ωB97M-V in C-PCM": 5.0}, "energy_without_thermal_terms_by_ωB97M-V_kJ_per_mol": 0.7, "centre": "Si2", "centre's_charge": 1.9, "centre's_neighbours": [{"atoms": "Si2–C5", "group": "CH₂(Si), which leaves", "length_ang": 2.844, "bond_order": 0.15, "charge": -1.24}, {"atoms": "Si2–O1", "group": "OH", "length_ang": 1.663, "bond_order": 0.7, "charge": -0.93, "hydrogen_bonds_accepted": 0, "angle_from_the_leaving_atom": 175}, {"atoms": "Si2–O3", "group": "OH", "length_ang": 1.655, "bond_order": 0.72, "charge": -0.94, "hydrogen_bonds_accepted": 0, "angle_from_the_leaving_atom": 76}, {"atoms": "Si2–O4", "group": "OH", "length_ang": 1.655, "bond_order": 0.72, "charge": -0.92, "hydrogen_bonds_accepted": 0, "angle_from_the_leaving_atom": 82}, {"atoms": "Si2–O7", "group": "OH", "length_ang": 1.652, "bond_order": 0.72, "charge": -0.92, "hydrogen_bonds_accepted": 0, "angle_from_the_leaving_atom": 78}], "other_changing_bonds": [{"atoms": "C5–H9", "length_ang": 2.149, "bond_order": 0.05}]}, {"point": "the products' complex", "molecules": "SiH₃O₄⁻ + SiCH₆", "free_energy_at_25_C_kJ_per_mol": {"ωB97M-V": -118.3, "PBE0-D3(BJ)": -112.9, "r²SCAN-D4": -124.8, "LC-ωPBE-D3(BJ)": -110.9, "CCSD(T)": -119.8, "ωB97M-V in C-PCM": -129.4}, "energy_without_thermal_terms_by_ωB97M-V_kJ_per_mol": -153.5, "centre": "Si2", "centre's_charge": 1.85, "centre's_neighbours": [{"atoms": "Si2–C5", "group": "CH₃(Si), which leaves", "length_ang": 4.29, "bond_order": 0, "charge": -0.89}, {"atoms": "Si2–O1", "group": "OH", "length_ang": 1.67, "bond_order": 0.67, "charge": -0.94, "hydrogen_bonds_accepted": 0}, {"atoms": "Si2–O3", "group": "OH", "length_ang": 1.672, "bond_order": 0.67, "charge": -0.94, "hydrogen_bonds_accepted": 0}, {"atoms": "Si2–O4", "group": "O", "length_ang": 1.57, "bond_order": 1.1, "charge": -1.23, "hydrogen_bonds_accepted": 0}, {"atoms": "Si2–O7", "group": "OH", "length_ang": 1.679, "bond_order": 0.66, "charge": -0.94, "hydrogen_bonds_accepted": 0}]}], "barrier": {"at_25_C_kJ_per_mol": {"ωB97M-V": 82.8, "PBE0-D3(BJ)": 86.0, "r²SCAN-D4": 81.6, "LC-ωPBE-D3(BJ)": 95.2, "CCSD(T)": 85.1, "ωB97M-V in C-PCM": 69.7}, "range_over_the_methods_kJ_per_mol": 25.5, "that_range_as_percent_of_ωB97M-V's_barrier": 31, "by_ωB97M-V_it_runs": "from the reactants' complex to saddle 2", "its_parts_by_ωB97M-V_kJ_per_mol": {"energy_in_a_vacuum": 24.4, "the_continuum": 58.6, "zero_point_energy": -3.9, "thermal_enthalpy": -2.8, "minus_T_times_entropy": 6.5}, "the_same_rise_by_the_structures'_B3LYP-D4_kJ_per_mol": 112.0}, "rates": [{"celsius": 25, "barrier_by_ωB97M-V_kJ_per_mol": 82.8, "log10_of_the_rate_per_second_with_1_mol_per_L_of_etchant": {"ωB97M-V": -1.7, "PBE0-D3(BJ)": -2.3, "r²SCAN-D4": -1.5, "LC-ωPBE-D3(BJ)": -3.9, "CCSD(T)": -2.1, "ωB97M-V in C-PCM": 0.6}, "log10_of_the_dilute_rate_constant_from_the_separate_reactants_by_ωB97M-V_L_per_mol_s": 6.4}, {"celsius": 80, "barrier_by_ωB97M-V_kJ_per_mol": 83.8, "log10_of_the_rate_per_second_with_1_mol_per_L_of_etchant": {"ωB97M-V": 0.5, "PBE0-D3(BJ)": 0.0, "r²SCAN-D4": 0.7, "LC-ωPBE-D3(BJ)": -1.4, "CCSD(T)": 0.1, "ωB97M-V in C-PCM": 2.4}}], "net_reaction": {"about": "That bond's reaction with the neutral reagent, between separate molecules in the continuum with no explicit water, each at 1 mol/L but for water, which is pure. Against eight measured equilibria, ωB97M-V's net reactions are 28 kJ/mol (109%) too favourable for the four in which HF replaces a borate's OH, and 6 (47%) off on average for the rest.", "smiles": "O + O[Si](O)(O)C[SiH3] >> C[SiH3] + O[Si](O)(O)O", "free_energy_at_25_C_kJ_per_mol": {"ωB97M-V": -95.7, "PBE0-D3(BJ)": -90.2, "r²SCAN-D4": -100.4, "LC-ωPBE-D3(BJ)": -89.5, "CCSD(T)": -96.1, "ωB97M-V in C-PCM": -101.7}, "energy_without_thermal_terms_by_ωB97M-V_kJ_per_mol": -82.9}, "starts_in_the_search": 10584, "series": ["Si–CH₂SiH₃, with OH or F on the centre, in which what changes is the number of F groups on the centre", "Si(OH)₃ bound to a bridging C, in which what changes is the group that leaves", "Si(OH)–CH₂SiH₃, with OH or CH₂SiH₃ on the centre, in which what changes is the number of CH₂SiH₃ groups on the centre", "Si(OH)₃ bound to SiH₃ through a bridge, in which what changes is the bridge", "Si(OH)₃–CH₂SiH₃ with each etchant"], "structures_ang": {"the separate cluster": ["O -1.089 -1.054 -1.231", "Si 0.405 -0.538 -0.759", "O 1.176 -1.625 0.206", "O 1.382 -0.367 -2.080", "C 0.154 1.007 0.211", "Si -0.851 0.900 1.792", "H -1.162 -1.797 -1.848", "H 1.518 -2.446 -0.178", "H 1.048 0.132 -2.840", "H -0.332 1.747 -0.449", "H 1.149 1.413 0.467", "H -0.219 -0.029 2.763", "H -0.950 2.239 2.430", "H -2.228 0.418 1.516"], "the reactants' complex": ["O 1.579 1.900 0.197", "Si 0.031 1.260 0.235", "O -0.912 2.558 -0.280", "O -0.428 0.710 1.649", "C 0.052 -0.019 -1.131", "Si 1.083 -1.547 -0.840", "O -2.008 -1.361 1.808", "H 1.784 2.557 0.880", "H -1.853 2.493 -0.061", "H -1.385 -0.565 1.729", "H 0.395 0.458 -2.066", "H -0.989 -0.347 -1.307", "H 0.582 -2.328 0.324", "H 1.060 -2.457 -2.020", "H 2.507 -1.208 -0.576", "H -1.496 -2.105 1.458"], "saddle 1": ["O 0.837 -1.095 -2.096", "Si 0.749 -0.559 -0.519", "O 1.464 -1.857 0.290", "O 1.815 0.657 -0.104", "C -0.928 -0.560 0.295", "Si -1.093 0.577 1.768", "O 0.001 1.334 -1.788", "H 0.467 -0.356 -2.620", "H 2.404 -2.000 0.104", "H 1.469 1.438 -0.585", "H -1.712 -0.291 -0.431", "H -1.141 -1.586 0.642", "H -2.432 0.442 2.404", "H -0.075 0.265 2.807", "H -0.926 2.002 1.381", "H -0.900 1.587 -1.546"], "intermediate 1": ["O -0.225 1.881 -0.973", "Si -0.377 0.814 0.459", "O -0.476 -0.009 2.050", "O -1.831 1.617 0.862", "C -0.550 -0.785 -0.555", "Si 1.074 -1.631 -0.882", "O 1.216 1.293 0.875", "H -1.049 1.938 -1.475", "H 0.332 -0.494 2.268", "H 1.609 1.842 0.181", "H -1.196 -1.507 -0.028", "H -1.010 -0.578 -1.536", "H 0.913 -2.885 -1.675", "H 2.010 -0.761 -1.646", "H 1.758 -2.015 0.385", "H -2.199 1.282 1.692"], "saddle 2": ["O 2.472 1.675 1.385", "Si 1.343 0.796 0.539", "O 0.268 1.940 0.013", "O 0.766 -0.231 1.701", "C -0.469 -0.651 -1.108", "Si -2.081 -0.997 -0.357", "O 2.353 0.142 -0.593", "H 2.161 2.125 2.183", "H -0.366 1.415 -0.524", "H 0.008 -0.762 1.408", "H 0.136 -1.575 -1.180", "H -0.561 -0.220 -2.123", "H -3.030 -2.024 -0.931", "H -2.930 0.234 -0.253", "H -1.901 -1.477 1.059", "H 1.831 -0.388 -1.219"], "the products' complex": ["O -0.259 -2.874 -2.420", "Si -0.251 -1.716 -1.217", "O 0.401 -2.659 -0.001", "O -1.614 -1.011 -0.886", "C 0.075 2.227 0.442", "Si -0.025 1.188 1.992", "O 0.945 -0.638 -1.693", "H -0.597 -2.580 -3.278", "H 0.437 -2.236 0.869", "H 0.757 0.289 -1.491", "H 1.110 2.265 0.065", "H -0.257 3.258 0.644", "H 0.535 -0.172 1.776", "H -1.433 1.036 2.447", "H 0.744 1.816 3.100", "H -0.569 1.806 -0.347"]}, "run_times": ["search by a learned potential (OrbMol-v2) plus a model of solvation, 2 runs (14 to 16 atoms): 36 to 830 s each on 16 vCPUs (AMD EPYC).", "convergence of saddles, with the descents to their ends, by B3LYP-D4 in C-PCM water, in PySCF, 3 runs (16 atoms): 184 to 308 s each on 4 vCPUs (AMD EPYC, Intel Xeon).", "relaxation of the lowest candidates by B3LYP-D4 in C-PCM water, in PySCF, 8 runs (2 to 16 atoms): 13 to 429 s each on 4 vCPUs (AMD EPYC, Intel Xeon).", "vibrations by B3LYP-D4 in C-PCM water, in PySCF, 6 runs (16 atoms): 113 to 175 s each on 16 vCPUs (AMD EPYC, Intel Xeon).", "vibrations by B3LYP-D4 in C-PCM water, in PySCF, 5 runs (2 to 14 atoms): 4 to 440 s each on 4 vCPUs (AMD EPYC, Intel Xeon).", "search by a learned potential (OrbMol-v2) plus a model of solvation, 4 runs (2 to 9 atoms): 10 to 208 s each on 4 vCPUs (AMD EPYC, Intel Xeon).", "def2-TZVPD single points in PySCF, in four functionals in SMD water, and in ωB97M-V also in C-PCM and a vacuum, 10 runs (2 to 16 atoms): 11 to 254 s each on 4 vCPUs (AMD EPYC, Intel Xeon)."]}